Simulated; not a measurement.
{"formula": "CuAlTeS", "space_group": "Cc", "property": "refractive index and optical absorption", "method": {"name": "r²SCAN by independent particles, moved to HSE06's gap, without excitons, local fields, phonons or spin–orbit coupling", "program": "dft", "known_error": "In our tests on 54 crystals with direct gaps over 1.2 eV, it missed the refractive index measured below the gap by 3% on average, while Abbe numbers were about a quarter too high, and absorption near the edge was often only half the measured."}, "notes": ["If p, d or f levels of Te form a band edge, spin–orbit coupling mixes them, which can shrink the spread between polarisations.", "The onsets share the error of HSE06's gap. In our tests on 80 compounds of Cu or Ag, HSE06 missed the measured gap by 0.35 eV on average, and was usually too narrow.", "The remaining notes are on the crystal's structure and ground state.", "r²SCAN puts Cu's and Ag's filled d levels too high, so such a compound's gap is typically 0.6 to 1.1 eV too narrow, and can close."], "caution": "Some of these results are doubtful; see the notes after them.", "structure": {"cell": {"a": 8.003, "b": 8.001, "c": 6.83, "beta": 124.73}, "sites": [["Cu", "4a", 0, 0.1511, 0], ["Al", "4a", 0.0449, 0.3941, 0.4985], ["Te", "4a", 0.148, 0.121, 0.7497], ["S", "4a", 0.15, 0.3788, 0.249]], "relaxed_in": "r²SCAN", "starting_structure": "a calculated one from the Open Quantum Materials Database"}, "values": {"refractive_index_at_long_wavelengths": 2.64, "electronic_permittivity": 6.98, "refractive_index_at_589_nm": 2.86, "refractive_index_at_589_nm_by_polarisation": {"along c": 2.84, "along b": 2.86, "perpendicular to the bc plane": 2.87}, "birefringence_at_long_wavelengths": 0.03, "birefringence_at_589_nm": 0.027, "abbe_number": null, "onset_of_direct_absorption_at_1_per_μm_eV": 2.73, "onset_above_band_gap_eV": 0.25, "onset_of_direct_absorption_at_10_per_μm_eV": 3.3, "direct_absorption_at_589_nm_per_μm": 0, "efficiency_of_an_ideal_solar_cell_0.5_μm_thick_by_direct_absorption_percent": 9.0}, "ground_state": {"method": "r²SCAN", "program": "dft", "energy_above_hull_meV_per_atom": 45, "magnetic_order": "none"}, "notes_on_the_results": {"notes": ["Every transition is moved up by 0.66 eV, which makes the least direct gap 2.49 eV, as in HSE06. That is also its band gap.", "The transition across r²SCAN's least direct gap, at Γ, is allowed: its Kane energy 2|p|²/m is 2.1 eV, as a mean over polarisations.", "Some polarisation reaches 1 per μm at 2.53 eV, and at 2.85 eV all of them do, a spread of 0.32 eV.", "Up to 9 eV, the mean ε₂, smoothed, has peaks of 10 at 4.9 eV and 11 at 6.7 eV.", "The mean index rises by 0.2236 from 656 to 486 nm, for an Abbe number of 8.3, which doesn't count, since the crystal absorbs at or near those wavelengths.", "Sunlight (AM1.5G) offers 6.4 mA/cm² above the band gap of 2.49 eV, of which a film 500 nm thick on a mirror, with no reflection at its front, absorbs 4.5. With only the radiative loss of a perfect absorber with that gap, a film's efficiency would be 9.0%.", "Spin–orbit coupling, which is left out, narrows the least direct gap by 0.06 eV, and may move the onsets by as much."]}, "run_times": {"this_property": ["HSE06 single point with band energies (8 atoms, 60 k-points, bands at 2 k-points): 47 s on 16 vCPUs (AMD EPYC).", "r²SCAN single point with independent-particle optics, 2 runs (8 atoms, 100 k-points): 21 s (1 k-point for the optics, 14 empty bands) and 6.4 min (35 empty bands) on 4 vCPUs (Intel Xeon).", "Together these used 40 vCPU-minutes."]}}